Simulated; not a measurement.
{"formula": "BaP3", "space_group": "P2_1/c", "property": "electric field gradients and quadrupole couplings", "method": {"name": "r²SCAN+rVV10", "program": "dft", "known_error": "In our tests on 74 crystals, 83 quadrupole couplings of various elements lay typically 10% from the measured ones, and within 25% four times in five, though small ones can be far off."}, "notes": ["The gradients are for atoms at rest. Vzz is the tensor's principal value of largest size. A coupling is the size of eQVzz/h, for the isotope's tabulated quadrupole moment Q (Stone, IAEA, INDC(NDS)-0833, 2021). A site's number counts its element's sites in the structure's order.", "The remaining notes are on the crystal's structure and ground state.", "A real form can lie above another if it is made at high pressure or temperature. DFT can also misrank two forms, as r²SCAN puts rutile above anatase, and hcp Co above bcc.", "The gap in r²SCAN+rVV10 is typically 20 to 30% too narrow, by our tests."], "structure": {"cell": {"a": 6.502, "b": 7.759, "c": 8.19, "beta": 104.81}, "sites": [["Ba", "4e", 0.1894, 0.1133, 0.3027], ["P", "4e", 0.1964, 0.7281, 0.5423], ["P", "4e", 0.3098, 0.5396, 0.1865], ["P", "4e", 0.4609, 0.6311, 0.4443]], "relaxed_in": "r²SCAN+rVV10", "starting_structure": "a calculated one from the Materials Project"}, "values": {"sites": {"Ba": {"Vzz_1e21_V_per_m2": -5.44, "asymmetry": 0.35, "Vzz_axis": "at 68° to its shortest bond (to P)", "isotope": "137Ba", "quadrupole_coupling_size_MHz": 31.0, "highest_NQR_line_MHz": 15.8}, "P1": {"Vzz_1e21_V_per_m2": -10.6, "asymmetry": 0.72}, "P2": {"Vzz_1e21_V_per_m2": -11.4, "asymmetry": 0.69}, "P3": {"Vzz_1e21_V_per_m2": -8.25, "asymmetry": 0.11}}}, "ground_state": {"method": "r²SCAN+rVV10", "program": "dft", "energy_above_hull_meV_per_atom": 12, "magnetic_order": "none"}, "notes_on_the_results": {"notes": ["The remaining notes are on the crystal's structure and ground state.", "The crystal lies 12 meV per atom above another structure of this formula, one from the Materials Project in space group C2/m."]}, "run_times": {"this_property": ["r²SCAN+rVV10 single point with electric field gradients (16 atoms, 96 k-points): 7 s on 16 vCPUs (AMD EPYC)."]}}